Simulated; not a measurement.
{"formula": "Sc2TeSe2", "space_group": "Immm", "property": "core-level binding energy in X-ray photoemission", "of": {"line": "Te 3d5/2"}, "method": {"name": "HSE06 without the valence electrons' spin–orbit coupling, with a core electron taken out of one atom in a supercell of 40 atoms, and the valence electrons relaxed (ΔSCF)", "program": "dft", "known_error": "In our tests without moments, this calculation in HSE06 put 15 measured lines of elements past Ti too low by 0.4 to 2.8 eV, so only differences between one element's crystals should be set against measurements."}, "notes": ["The hole leaves the supercell charged. The DFT code adds 0.20 eV for its periodic images, with the electrons' permittivity of 8.8 to 10.9 that it gives in r²SCAN.", "Counted from the valence band's top, an energy tells as much of that top as of the atom's charge, and a spectrum that is counted from the Fermi level would lie higher.", "If the valence band's top is mainly of the p states of Te, spin–orbit coupling would raise it, and the energy with it, by tenths of an eV.", "The energies are the calculation's own, with no measured line to set their scale. In the supercell, the DFT code's search for a lower state of the electrons was off. Satellites, vibrations and surfaces are left out.", "The remaining notes are on the crystal's structure and ground state.", "Without spin–orbit coupling, a narrow gap in r²SCAN+rVV10 of a compound of Sb, Te, Hg or Tl can be too wide as well as too narrow.", "With spin–orbit coupling a gap in r²SCAN+rVV10 is usually too narrow, so it needn't be nearer the real one than the gap without."], "structure": {"cell": {"a": 3.96, "b": 5.354, "c": 12.522}, "sites": [["Sc", "4i", 0, 0, 0.1687], ["Te", "2b", 0, 0.5, 0.5], ["Se", "4j", 0.5, 0, 0.3142]], "relaxed_in": "r²SCAN+rVV10", "starting_structure": "a calculated one, made by putting other elements into a structure from the Materials Project or the Crystallography Open Database and relaxing it with the learned potential PET-OMat"}, "values": {"binding_energy_from_the_valence_band_top_eV": 568.59, "counted_from": "the valence band's top"}, "ground_state": {"method": "r²SCAN+rVV10", "program": "dft", "energy_above_hull_meV_per_atom": 33, "magnetic_order": "none"}, "notes_on_the_results": {"notes": ["The same calculation in plain r²SCAN gives 571.45 eV. Part of that difference is the core's own, and alike in all of the element's crystals."]}, "run_times": {"this_property": ["HSE06 single point (5 atoms, 64 k-points): 13 s on 16 vCPUs (AMD EPYC).", "r²SCAN DFPT permittivity and Born charges with their ground state (5 atoms, 240 k-points, further k-points of its own for the field's response): 23 s on 16 vCPUs (AMD EPYC).", "pydefect, image-charge correction: 2 s on 4 vCPUs (AMD EPYC).", "HSE06 ΔSCF core-level binding energy from a ground state and a spin-polarised core-hole run (40 atoms, 8 k-points): 19 min on 32 vCPUs (AMD EPYC).", "r²SCAN+rVV10 single point (5 atoms, 64 k-points): 5 s on 4 vCPUs (AMD EPYC).", "r²SCAN single point (5 atoms, 64 k-points): 6 s on 4 vCPUs (AMD EPYC).", "r²SCAN ΔSCF core-level binding energy from a ground state and a spin-polarised core-hole run (40 atoms, 8 k-points): 53 s on 16 vCPUs (AMD EPYC).", "Together these used 11 vCPU-hours."]}}